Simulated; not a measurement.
{"title": "The binding of Ru–S pairs in Cu", "host": {"structure": "face-centred cubic", "space_group": "Fm-3m (225)", "sites_in_the_supercell": 108, "its_shortest_side_Å": 10.7}, "method": "Plane-wave PAW DFT in VASP 6.6.1, at 0 K and with no zero-point energy, in one periodic supercell of the ideal crystal. The learned potential PET-MAD proposed starts, and r²SCAN relaxed them. PBEsol and RPBE are single points on those structures, scaled to each one's own volume, and might themselves prefer others. All three share r²SCAN's corrections for a denser k-mesh and for elastic images. Relaxations were at a fixed lattice, at 420 eV on a 2×2×2 shifted mesh. The pairs' began shaken, and any symmetry that they nearly ended with was then made exact. The guests' values are from final single points at 500 eV, on a 4×4×4 shifted mesh, with Gaussian smearing of 0.2 eV extrapolated to none. The denser mesh is 6×6×6 shifted, with r²SCAN's density held, so VASP warns of its stress and forces, which aren't used. The potential relaxed 16 placings of the pair, and r²SCAN 4 of those: the nearest few, and the potential's lowest. So a lower form, or a bound one further apart, can have been missed. Of the forms that the potential's lowest led to, 1 lay over 0.12 eV above r²SCAN's lowest at the relaxations' settings, and went no further. Sites are compared without the correction for images, with a replaced atom going to the bulk. Alone, Ru was relaxed with spin. No lone moment over 0.15 μB lasted, and the pairs ran without spin. A run with spin began with a few cycles of PBEsol+U, which aren't meant to converge, so that its moments started full. No value has a U.", "definitions": "A binding energy is the total energy of the two lone guests' cells, less that of the pair's cell and the perfect one, so it's positive where they attract. It's corrected for each cell's elastic energy with its periodic images, by point dipoles in an anisotropic continuum, from r²SCAN's stresses and stiffness in all three methods. Each guest is on the site that r²SCAN found lowest for it alone, of those listed as tried, and may shift in a pair. Only the lowest place of each sort is given, and another, such as a second kind of void, can lie within 0.03 eV. The host lacks only the atoms that the guests replace. No further vacancy, antisite or third guest takes part, and nothing precipitates, though any of those may lie far lower. Spins are collinear, with no spin–orbit coupling. A relaxation volume is that by which the free crystal would swell, and a moment is that in the atom's own sphere. A guest's neighbours are the host's atoms up to 0.35 Å beyond its nearest. A lone guest's offset of under 0.1 Å from its site may only be left from a shaken start.", "lab_check": "Pairs of two substitutional guests narrowly missed one of our marks against measurements. For five first-neighbour pairs of In in Cu and Ag, measured by perturbed angular correlation (tabulated by Baumvol et al., Phys. Rev. B 22, 5115), r²SCAN's mean error is 0.032 eV, or 29% of their mean binding, where the mark was 30%. But its mean error in their differences is 78% of the mean difference, where the mark was 70%. The sign is right in those five, and in five of six others of In in Ag (measured by Sternik and Królas). The sixth, In–Mn, attracts in the lab, while r²SCAN finds next to no binding. No other host, and no non-metal guest, was checked.", "known_errors": "The cell's size is probably the largest error. Going from 108 to 256 atoms moved r²SCAN's binding energy of the closest pair by 0.004 eV (2%) for Al–Al in Cu and 0.005 (10%) for Cu–Cu in Al, but by 0.08 (48%) for Ti–O in Al, whose greatest fell by 0.06 (60%). So one of under about 0.1 eV may be the cell's, even where the methods agree. Relaxing at the coarser settings can leave 0.02 eV, which is 20% of a weak binding of 0.1 eV. In five cases, denser meshes moved r²SCAN's by up to 0.024 eV (at most 14% of a case's largest), and the other two methods', with the shared correction, by up to 0.04 (at most 42%). In two, a higher cutoff with harder datasets moved them by up to 0.008 eV (5%). Those tests moved a lone guest's relaxation volume by up to 1.3 Å³ (20%). A harder search with the same potential, from another seed, found no lower pair in 6 of 6 cases. All these tests were in Al or Cu, but for one of the self-consistent mesh in Mo. Halving the smearing moves a binding energy by 0.005 eV on average (5% of a weak one), and by up to 0.025. No second code has repeated these values.", "host's_volume_per_atom_Å³": {"r²SCAN": 11.39, "PBEsol": 11.31, "RPBE": 12.41}, "lone_guests_in_r²SCAN": {"Ru": {"site": "in place of Cu", "neighbours_Å": "12 Cu at 2.56", "off_its_site_Å": 0.0, "Bader_charge": -0.26, "moment_μB": 0.0, "relaxation_volume_Å³": 3.2, "principal_elastic_dipoles_eV": [3.3, 3.3, 3.3]}, "S": {"site": "in place of Cu", "other_sites_tried_eV_above_it": {"between the sites": 2.01}, "neighbours_Å": "2 Cu at 2.53, 1 Cu at 2.54, 2 Cu at 2.55, 2 Cu at 2.56, 2 Cu at 2.58, 1 Cu at 2.59, 2 Cu at 2.60", "off_its_site_Å": 0.05, "Bader_charge": -0.75, "relaxation_volume_Å³": 4.1, "principal_elastic_dipoles_eV": [4.2, 4.2, 4.2]}}, "pairs": [{"distance_Å": 2.3, "binding_energy_eV": {"r²SCAN": 0.193, "PBEsol": 0.217, "RPBE": 0.203}, "of_which_the_corrections_eV": {"for_images": 0.006, "to_the_densest_mesh": -0.024}, "r²SCAN": {"their_sites'_distance_Å": 2.53, "shared_neighbours": 4, "change_in_relaxation_volume_Å³": -0.2, "host's_largest_move_Å": 0.12, "Ru": {"neighbours_Å": "2 Cu at 2.56, 4 Cu at 2.58, 5 Cu at 2.60", "off_its_site_Å": 0.06, "Bader_charge": -0.15}, "S": {"neighbours_Å": "2 Cu at 2.54, 4 Cu at 2.56, 4 Cu at 2.64, 1 Cu at 2.75", "off_its_site_Å": 0.16, "Bader_charge": -0.69}}}, {"distance_Å": 3.8, "binding_energy_eV": {"r²SCAN": -0.083, "PBEsol": -0.073, "RPBE": -0.055}, "of_which_the_corrections_eV": {"for_images": 0.005, "to_the_densest_mesh": -0.032}, "r²SCAN": {"their_sites'_distance_Å": 3.57, "shared_neighbours": 4, "change_in_relaxation_volume_Å³": 0.2, "host's_largest_move_Å": 0.05, "Ru": {"neighbours_Å": "4 Cu at 2.54, 4 Cu at 2.56, 4 Cu at 2.57", "off_its_site_Å": 0.05, "Bader_charge": -0.28}, "S": {"neighbours_Å": "4 Cu at 2.45, 4 Cu at 2.57, 4 Cu at 2.70", "off_its_site_Å": 0.19, "Bader_charge": -0.74}}}, {"distance_Å": 4.48, "binding_energy_eV": {"r²SCAN": 0.061, "PBEsol": 0.064, "RPBE": 0.061}, "of_which_the_corrections_eV": {"for_images": 0.004, "to_the_densest_mesh": -0.023}, "r²SCAN": {"their_sites'_distance_Å": 4.37, "shared_neighbours": 2, "host's_largest_move_Å": 0.05, "Ru": {"neighbours_Å": "7 Cu at 2.55, 5 Cu at 2.56", "off_its_site_Å": 0.01, "Bader_charge": -0.25}, "S": {"neighbours_Å": "2 Cu at 2.49, 2 Cu at 2.52, 1 Cu at 2.53, 2 Cu at 2.56, 1 Cu at 2.59, 4 Cu at 2.62", "off_its_site_Å": 0.1, "Bader_charge": -0.75}}}], "greatest_binding_energy_of_these_eV": {"r²SCAN": 0.193, "PBEsol": 0.217, "RPBE": 0.203}, "the_methods'_agreement": {"the_closest_form": "attracts in r²SCAN, PBEsol and RPBE", "each_method's_lowest_form": "attracts in r²SCAN, PBEsol and RPBE", "methods_that_prefer_another_form_than_r²SCAN's_by_over_0.02_eV": "none"}, "pairing_constant": {"about": "The number of pairs over the product of the lone guests' numbers, all three counted per host atom, in a dilute solution at equilibrium. It's summed over the listed forms that bind, each by its number of orientations, and has no vibrational or magnetic entropy, so it's good only to an order of magnitude at best. It's less sure where a lone guest rattles on its site, as F does in Cu, whose 24 orientations could as well count as one. The guests may not move fast enough to reach it.", "log10_at_100_°C": {"r²SCAN": 3.7, "PBEsol": 4.0, "RPBE": 3.8}, "log10_at_400_°C": {"r²SCAN": 2.6, "PBEsol": 2.8, "RPBE": 2.7}}, "atoms_near_r²SCAN's_lowest_pair_Å": "Ru 0.00 0.00 0.00; S 1.63 -1.63 0.00; Cu 3.53 0.05 0.00; Cu -0.05 -3.53 0.00; Cu 1.78 0.08 1.89; Cu 1.78 0.08 -1.89; Cu -0.08 -1.78 1.89; Cu -0.08 -1.78 -1.89; Cu 1.76 1.86 0.00; Cu -1.86 -1.76 0.00; Cu -1.84 0.05 1.81; Cu -0.05 1.84 1.81; Cu -1.84 0.05 -1.81; Cu -0.05 1.84 -1.81; Cu -1.84 1.84 0.00; Cu 1.75 -3.56 1.80; Cu 1.75 -3.56 -1.80; Cu 3.56 -1.75 1.80; Cu 3.56 -1.75 -1.80; Cu 3.58 -3.58 0.00", "run_times": ["a reference's energy against its size, by r²SCAN in VASP (1 atoms): 138 s on 32 vCPUs (AMD EPYC).", "a reference's energy against its size, by PBEsol in VASP (1 atoms): 50 s on 32 vCPUs (AMD EPYC).", "a reference's energy against its size, by RPBE in VASP (1 atoms): 55 s on 32 vCPUs (AMD EPYC).", "a relaxation by r²SCAN at the quick settings, in VASP, 11 runs (108 to 109 atoms): 539 to 5,120 s each on 32 vCPUs (AMD EPYC, Intel Xeon).", "the strained host, for its stiffness, by r²SCAN in VASP, 6 runs (1 atoms): 391 to 592 s each on 32 vCPUs (AMD EPYC).", "tests of the perfect cell for a distortion and a moment, by r²SCAN in VASP (108 atoms): 4,659 s on 32 vCPUs (AMD EPYC).", "a single point by r²SCAN at the final settings, and on a denser mesh with its density held, in VASP, 9 runs (108 to 109 atoms): 1,331 to 10,756 s each on 32 vCPUs (AMD EPYC).", "a search with the learned potential PET-MAD, 5 runs: 29 to 152 s each on 8 vCPUs (AMD EPYC, Intel Xeon).", "a single point by PBEsol at the final settings, in VASP, 6 runs (108 atoms): 366 to 2,879 s each on 32 vCPUs (AMD EPYC, Intel Xeon).", "a single point by RPBE at the final settings, in VASP, 6 runs (108 atoms): 449 to 3,594 s each on 32 vCPUs (AMD EPYC, Intel Xeon)."]}